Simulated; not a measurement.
{"formula": "Ni3TiSb2(PO4)6", "space_group": "R3", "property": "Bader charges", "method": {"name": "r²SCAN+U (U = 2.4 eV on Ni and 1.4 eV on Ti), with Bader's analysis of the density", "program": "our DFT code", "known_error": "In our tests on over 100 crystals, our DFT code's and VASP's mean charges of an element differed by 0.01 e in the median, and by about 0.3 e at most, in perchlorates, where our DFT code's match a calculation with all the electrons."}, "notes": ["Sites are numbered by element in the order of the structure's list, and are given only where an element's atoms differ by 0.05 e or more.", "A Bader charge is not an oxidation state: in a salt it's usually smaller, and in an alloy it also counts how the atoms share the space.", "Our own script averages the atoms' charges, and gives any maximum of the density on a bond between two like atoms of a non-metal or metalloid to those atoms.", "The values leave out spin–orbit coupling.", "The remaining notes are on the crystal's structure and ground state.", "In our tests on oxides of divalent Mn or Ni, the gap in r²SCAN with a U was mostly too narrow, by up to 1.8 eV.", "r²SCAN+U can choose the wrong magnetic order, or give one to a crystal that really has none."], "values": {"mean_charges_e": {"Ni": 1.46, "Ti": 2.5, "Sb": 2.59, "P": 3.89, "O": -1.47}, "charges_of_unlike_sites_e": {"Sb1": 3.03, "Sb2": 2.15, "O1": -1.51, "O2": -1.52, "O3": -1.47, "O4": -1.47, "O5": -1.43, "O6": -1.51, "O7": -1.48, "O8": -1.41}, "mean_basin_volumes_Å3": {"Ni": 9.2, "Ti": 6.6, "Sb": 14.5, "P": 2.9, "O": 15.2}}, "structure": {"cell": {"a": 8.617, "c": 20.993}, "sites": [["Ni", "3a", 0, 0, 0], ["Ni", "3a", 0, 0, 0.1968], ["Ni", "3a", 0, 0, 0.4968], ["Ti", "3a", 0, 0, 0.7061], ["Sb", "3a", 0, 0, 0.3509], ["Sb", "3a", 0, 0, 0.8633], ["P", "9b", 0.0012, 0.7056, 0.0941], ["P", "9b", 0.044, 0.372, 0.2682], ["O", "9b", -0.0015, 0.7914, 0.1561], ["O", "9b", -0.0047, 0.7931, 0.0341], ["O", "9b", -0.0113, 0.8164, 0.7644], ["O", "9b", 0.0147, 0.1953, 0.6592], ["O", "9b", 0.0313, 0.1835, 0.2823], ["O", "9b", 0.1357, 0.4525, 0.2069], ["O", "9b", 0.1504, 0.4874, 0.597], ["O", "9b", 0.1808, 0.6919, 0.0864]], "relaxed_in": "r²SCAN+U (U = 2.4 eV on Ni and 1.4 eV on Ti)", "starting_structure": "a calculated one from the Materials Project"}, "ground_state": {"method": "r²SCAN+U", "program": "our DFT code", "energy_above_hull_meV_per_atom": 120, "magnetic_order": "ferrimagnetic"}, "run_times": {"this_property": ["Our DFT code, r²SCAN+U single point with Bader charges (36 atoms, 108 k-points, spin-polarised): 2.1 min on 16 vCPUs (Intel Xeon)."]}}